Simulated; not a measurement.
{"formula": "Bi2GeO5", "space_group": "Cmc2_1", "property": "point defect", "of": {"defect": "interstitial H"}, "method": {"name": "DD-RSH-CAM supercell at one k-point, with the atoms relaxed from where r²SCAN left them after a search in PBEsol, and corrected for its size, with r²SCAN's changes of energy in a larger supercell of 144 atoms", "program": "VASP 6.6.1, with our DFT code for the band gap and the permittivities, and pydefect 0.10.1 for the correction", "known_error": "Hydrogen's levels were 0.13 eV from measured ones on average in eight semiconductors, though in wide gaps it came out deep where a shallow state is also seen; those tests had no larger supercell and no relaxation in the hybrid."}, "notes": ["Charges from +1 to −1 were calculated, in a supercell of 64 atoms whose images lie 9.9 Å apart. There, at one mean-value k-point, away from Γ, VASP relaxed 25 defect structures with PBEsol, and then, with r²SCAN, the best at each charge that the defect held. A relaxation stops, often at its first step in the second functional, once it is predicted to gain under 4 meV more in the first or 8 meV in the second, and that gain is counted. One that runs out of steps may have up to 50 meV left. The size correction (after Kumagai and Oba) uses a static permittivity of 21 to 41 by axis.", "Only its likeliest places were calculated, so a lower one may have been missed. Only the nearest neighbours are listed, so longer bonds may be left out.", "In our tests on nine oxides of Zn, Cd or main-group metals, DD-RSH-CAM's gap was always wider than the measured one, by 0.7 eV on average. So this gap may be too wide, and levels may lie nearer one edge or both than is given.", "The remaining notes are on the crystal's structure and ground state.", "With spin–orbit coupling a gap in r²SCAN is usually too narrow, so it needn't be nearer the real one than the gap without."], "caution": "The crystal's structure or ground state is in some doubt; see the notes after the results.", "structure": {"cell": {"a": 15.722, "b": 5.519, "c": 5.401}, "sites": [["Bi", "8b", 0.1684, 0.2193, 0], ["Ge", "4a", 0, 0.3138, 0.4578], ["O", "4a", 0, 0.4163, 0.7719], ["O", "8b", 0.0959, 0.1682, 0.4065], ["O", "8b", 0.2481, 0.0146, 0.7236]], "relaxed_in": "r²SCAN", "starting_structure": "a calculated one from the Materials Project"}, "values": {"host_band_gap_eV": 4.89, "stable_charges": [1, -1], "transition_levels": [{"charges": "+1/-1", "above_valence_band_eV": 3.88, "below_conduction_band_eV": 1.01}]}, "ground_state": {"method": "r²SCAN", "program": "our DFT code", "energy_above_hull_meV_per_atom": 9, "magnetic_order": "none"}, "notes_on_the_results": {"notes": ["VASP then relaxed the perfect cell and four of the defect's structures in DD-RSH-CAM, on the same lattice. The perfect cell's atoms moved by up to 0.16 Å, which gained 0.91 eV, and the defect's structures were given the same moves beforehand. The valence-band top is the perfect cell's highest level, moved by r²SCAN's step from its k-point to the true top. The gap of 4.89 eV is DD-RSH-CAM's by our DFT code on r²SCAN's structure, plus the 0.23 eV by which relaxing widened it at the cell's k-point. These values leave out spin–orbit coupling, which narrows the ground state's gap by 0.27 eV. DD-RSH-CAM's share of exact exchange falls from 100% at short range to 21% at long range, which is the inverse of the crystal's electronic permittivity, and is half way between at 0.4 Å.", "With r²SCAN, VASP also relaxed the states that are stable or nearly so in a larger supercell, of 144 atoms whose images lie 12.6 Å apart, and corrected them likewise. That changed their energies by +0.06 eV at +1, +0.04 eV at 0 and −0.01 eV at −1. DD-RSH-CAM wasn't run in that cell, and its energies at those charges are given the same changes.", "As the Fermi level rises through the gap, the defect's charge goes from +1 to −1. (+1/−1) lies 3.88 eV above the valence-band top and 1.01 eV below the conduction-band bottom. It takes more than one electron at once (negative U), and there the charge 0 lies 0.65 eV higher.", "Counting from the valence-band top, the study from r²SCAN's energies, in HSE06's gap of 3.8 eV, has (+1/−1) at 3.03 eV. That puts (+1/−1) 0.73 eV below HSE06's conduction-band bottom.", "At a charge of +1, it has 1 O at 0.96 Å. At a charge of −1, it has 1 Ge at 1.60 Å.", "The defect's own relaxation in DD-RSH-CAM gained 0.11 eV at +1, 0.15 eV at 0 and 0.17 eV at −1.", "From H₂ gas at 1000 K and 1 bar, whatever else that would form, H⁺ costs −2.34 eV with the Fermi level at the valence-band top.", "The remaining notes are on the crystal's structure and ground state.", "Learned potentials relaxed some other structures of this formula and put them higher, and DFT didn't calculate them, so one may still be lower.", "Without spin–orbit coupling, a wide gap in r²SCAN of an oxide of Bi is typically within about 10% of the measured edge of absorption."]}, "run_times": {"this_property": ["Our DFT code, r²SCAN DFPT permittivity and Born charges with their ground state (16 atoms, 36 k-points, further k-points of its own for the field's response): 16 s on 16 vCPUs (AMD EPYC).", "Our DFT code, RPA@r²SCAN dielectric matrix at one q-point with its ground state (16 atoms, 4 k-points, 978 empty bands, 150 eV screening cutoff): 23 s on 16 vCPUs (AMD EPYC).", "Our DFT code, DD-RSH-CAM single point (16 atoms, 24 k-points): 42 s on 16 vCPUs (AMD EPYC).", "Our DFT code, DD-RSH-CAM's screened stand-in single point with band energies (16 atoms, 24 k-points, bands at 2 k-points): 55 s on 16 vCPUs (AMD EPYC).", "Our DFT code, r²SCAN single point (16 atoms, 36 k-points): 23 s on 4 vCPUs (Intel Xeon).", "Our DFT code, HSE06 single point with band energies (16 atoms, 24 k-points, bands at 2 k-points): 41 s on 16 vCPUs (AMD EPYC).", "Our DFT code, r²SCAN single point with band energies (16 atoms, 100 k-points, bands at 4 k-points): 21 s on 4 vCPUs (AMD EPYC).", "Our DFT code, r²SCAN DFPT Γ-point phonons, permittivity and Born charges with their ground state (16 atoms, 36 k-points, further k-points of its own for the field's response): 37 s on 16 vCPUs (AMD EPYC).", "Our DFT code, r²SCAN DFPT Γ-point phonons with their ground state (16 atoms, 200 k-points): 93 s on 16 vCPUs (AMD EPYC).", "pydefect, finite-size charge corrections, 36 runs: 2 to 6 s each on 4 vCPUs, summing to 87 s.", "Its runs, timed or not, include those on the perfect crystal, and the semilocal search for the defect's structures."]}}